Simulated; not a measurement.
{"film": "amorphous La₂Hf₂O₇", "guest": "Cs", "charge": "+1", "method": "Plane-wave PAW DFT in our DFT code, at Γ, in fixed periodic cells with one added atom of the guest. Many starts were proposed by a learned potential, and r²SCAN found every structure here, with a cutoff of 330 eV, coarse grids and a held total spin. Energies are single points at those structures, with a free spin and the program's search for lower electronic states, in r²SCAN, r²SCAN+rVV10 and PBEsol at 570 eV, and in HSE06 and DD-PBE0 at 510 eV. (The cutoffs are smooth, and the program's warnings quote their upper ends, 10% higher.) Another method may prefer another site, spin or path than r²SCAN's. DD-PBE0 is PBE0 with 1/ε∞ of exact exchange, here 0.24. A full shell with a wide gap was tested for a magnetic state only in r²SCAN. There is no spin–orbit coupling, and no thermal or zero-point term. A cell's highest filled and lowest empty Kohn–Sham levels are given where they lie at the guest, shifted for its images, which can put them outside the gap.", "cells": "The film is modelled by 6 periodic cells, with no surface, which were chosen from 8 for a low energy and a wide gap. First the learned potential PET-MAD-S 1.6 quenched them from the melt at a median rate of about 80 K/ps, with springs to keep hot anions from pairing. r²SCAN, in an earlier build of our DFT code, then aged each by keeping whichever of over 100 local disturbances lowered it, and r²SCAN+rVV10 relaxed it to zero stress. This record uses 2 of them.", "check_against_measurements": "This film and charge haven't been checked. In the method's main check, which it missed, singly charged ions' barriers in SiO₂ and As₂Se₃ were about a quarter too low. Six looser comparisons were from 56% too low to 31% too high, and four disputed or doubtful measurements were missed by factors of 2 to 9.", "known_errors": "Cells' barriers scatter by a median 21% of their mean. A missed chain leaves a barrier too high, and a missed site too low. Searched twice as hard from another seed, 11 barriers under 2.8 eV moved by a mean of 7% (37% at worst). Higher ones are usually too high: 11 moved by a mean of 12% (39% at worst), mostly downwards. The RPA, at r²SCAN's structures, differed from 113 full shells' barriers by a mean of 4%, and VASP's r²SCAN from 14 barriers by 1%. In cells four times as large, 9 barriers at charge +1 moved by a mean of 1.4%, and 3 other saddles weren't found again. Real films have rarer and deeper traps, and other defects, than a few small cells do.", "film_alone": {"atoms_in_a_cell": {"Hf": 20, "La": 20, "O": 70}, "density_g_per_cm3": 7.73, "r²SCAN_permittivity_at_Γ_as_a_median_of_three_cells": {"static": 21.91, "optical": 4.13}, "gap_at_Γ_eV": {"r²SCAN": 4.1, "r²SCAN+rVV10": 4.03, "PBEsol": 3.6, "HSE06": 5.19, "DD-PBE0": 5.84}}, "definitions": "A cell's barrier is the highest top on the lowest chain of hops found that takes the guest from its lowest site to a site at least 10 Å away, and counts from the lowest site. The search, in r²SCAN, pulled the guest from the low sites in many directions, ran elastic bands between some of them, converged the saddles that mattered, and relaxed to both sides of each. The other methods were run only at the first site and r²SCAN's one or two highest tops, so they can miss their own highest. It's that atom's own barrier, with no field and no other defect. The charge is the whole cell's, and the barrier has no correction for its images. The film's strain energy is that of its atoms as they stand, with the guest taken away, over the untouched film. Its lasting change compares the last site with the first, each emptied and relaxed. Two of the film's atoms count as bonded up to 0.33 Å over their covalent radii's sum, unless both are Si, Ge, B or P and they share two or more N, O or C neighbours. A bond is listed as broken or made only if their distance also changes by over 0.5 Å, and a metal's contacts with metals, Si or Ge aren't listed.", "this_charge's_mean_energy_over_the_stablest_at_mid-gap_eV": {"r²SCAN": 0.0, "HSE06": 0.0}, "mean_barrier_eV": {"r²SCAN": 4.11, "r²SCAN+rVV10": 4.11, "PBEsol": 3.65, "HSE06": 4.03, "DD-PBE0": 4.05}, "methods_spread_percent_of_r²SCAN's": 11, "methods_agree_on_the_cells'_order": true, "rates": {"about": "log₁₀ of the rate a second of such a move, from each method's mean barrier, with an assumed prefactor of 10¹³ a second, no field, and the film and the charge unchanged. An error of 0.2 eV is 1.5 powers of ten at 400 °C.", "100 °C": {"r²SCAN": -42.5, "r²SCAN+rVV10": -42.5, "PBEsol": -36.3, "HSE06": -41.4, "DD-PBE0": -41.7, "r²SCAN's_slowest_and_fastest_cells": [-50.8, -34.1]}, "400 °C": {"r²SCAN": -17.8, "r²SCAN+rVV10": -17.8, "PBEsol": -14.3, "HSE06": -17.2, "DD-PBE0": -17.3, "r²SCAN's_slowest_and_fastest_cells": [-22.4, -13.1]}}, "by_cell": {"cell 1": {"search": "5 paths that a learned potential proposed, 128 pulls and 8 bands met 62 sites and 21 converged saddles, in 8,729 force calls, of which the last 4,814 gained little or nothing.", "barrier_eV": {"r²SCAN": 3.49, "r²SCAN+rVV10": 3.48, "PBEsol": 3.14, "HSE06": 3.52, "DD-PBE0": 3.53}, "r²SCAN": {"lowest_site": {"film's_bonds_changed": {"broken": {"Hf–O": 1, "La–O": 9}, "made": {"Hf–O": 1, "La–O": 5}}, "neighbours_Å": "O 2.76, O 2.81, O 2.87, O 2.89, O 2.92, O 3.02, La 3.15, O 3.44, O 3.60", "guest's_Bader_charge_e": 0.8, "cell's_moment_μB": 0, "film's_strain_energy_eV": 1.33, "atoms_within_3.6_Å_of_the_guest_xyz": "O -2.37 -1.15 0.83; O 2.66 0.84 -0.28; O 0.33 2.62 -1.11; O -2.21 0.73 -1.70; O 1.17 1.31 2.34; O -2.03 2.03 0.93; La 0.44 -2.82 -1.34; Hf -3.22 0.46 -0.07; Hf 2.77 0.32 1.72; O 2.45 -1.61 1.79; O 2.65 -2.21 -0.98"}, "highest_top": {"distance_from_the_lowest_site_Å": 4.2, "film's_bonds_changed_since_then": {"broken": {"Hf–O": 1, "La–O": 1}, "made": {"Hf–O": 1, "La–O": 8}}, "neighbours_Å": "O 2.62, O 2.75, O 2.81, La 2.85, O 2.89, O 3.05, O 3.19, O 3.22, Hf 3.30, O 3.31", "guest's_Bader_charge_e": 0.8, "cell's_moment_μB": 0, "film's_strain_energy_eV": 3.58, "atoms_within_3.6_Å_of_the_guest_xyz": "O -1.44 2.02 0.83; O -2.40 0.37 -1.28; O -1.98 -0.76 1.84; La 2.40 -1.45 -0.53; O 0.31 2.38 -1.60; O 1.36 -2.46 1.18; Hf -1.60 2.33 -1.27; O 3.03 0.15 1.00; O 0.77 -2.21 -2.22; Hf -0.22 -2.24 2.41; O 0.66 -0.45 3.21; Hf -3.15 0.79 0.86"}, "hops": [{"top_eV": 2.9, "neighbours_at_the_top_Å": "O 2.52, O 2.69, O 2.76, O 2.86, O 2.88, Hf 3.11, O 3.15, O 3.37, O 3.41", "next_site_eV": 1.89, "neighbours_there_Å": "O 2.64, O 2.72, O 2.77, O 2.98, La 3.17, O 3.25, O 3.26, O 3.35, O 3.48", "guest_moves_Å": 4.9, "film's_largest_move_Å": 1.8, "lesser_sites_passed": 1}, {"top_eV": 2.15, "neighbours_at_the_top_Å": "O 2.60, O 2.74, O 2.77, O 2.99, O 3.11, La 3.14, O 3.38, O 3.42, O 3.62", "next_site_eV": 1.57, "neighbours_there_Å": "O 2.67, O 2.68, O 2.94, O 3.07, O 3.07, O 3.15, La 3.19, O 3.39, O 3.58, O 3.67, O 3.68", "guest_moves_Å": 0.9, "film's_largest_move_Å": 1.5, "lesser_sites_passed": 1}, {"top_eV": 1.82, "neighbours_at_the_top_Å": "O 2.54, O 2.65, O 3.05, O 3.07, O 3.07, La 3.13, O 3.18, O 3.41, O 3.47, O 3.59", "next_site_eV": 1.67, "neighbours_there_Å": "O 2.65, O 2.65, O 2.98, O 3.12, O 3.20, O 3.22, O 3.29, La 3.29, O 3.45, O 3.49", "guest_moves_Å": 1.0, "film's_largest_move_Å": 1.6, "lesser_sites_passed": 1}, {"top_eV": 3.49, "neighbours_at_the_top_Å": "O 2.62, O 2.75, O 2.81, La 2.85, O 2.89, O 3.05, O 3.19, O 3.22, Hf 3.30, O 3.31", "next_site_eV": 0.42, "neighbours_there_Å": "O 2.70, O 2.74, O 2.75, O 2.81, O 2.96, La 3.23, La 3.30, O 3.54, O 3.64", "guest_moves_Å": 3.7, "film's_largest_move_Å": 2.5, "lesser_sites_passed": 1}, {"top_eV": 3.07, "neighbours_at_the_top_Å": "O 2.53, O 2.65, O 2.65, O 2.71, O 2.87, La 3.03, La 3.03", "next_site_eV": 0.41, "neighbours_there_Å": "O 2.71, O 2.77, O 3.00, O 3.06, O 3.06, O 3.09, O 3.23, La 3.25, O 3.30, La 3.46, O 3.58", "guest_moves_Å": 5.1, "film's_largest_move_Å": 1.4, "lesser_sites_passed": 1}, {"top_eV": 2.16, "neighbours_at_the_top_Å": "O 2.53, O 2.62, O 2.77, O 2.79, La 3.05, O 3.34, O 3.56, O 3.57", "next_site_eV": 1.27, "neighbours_there_Å": "O 2.59, O 2.62, O 2.82, O 2.85, O 3.03, O 3.11, La 3.17, La 3.24, O 3.25, O 3.41, O 3.42", "guest_moves_Å": 4.3, "film's_largest_move_Å": 1.5, "lesser_sites_passed": 2}], "film's_bonds_changed_at_the_end": {"broken": {"Hf–O": 1, "La–O": 6}, "made": {"Hf–O": 1, "La–O": 9}}, "lasting_change_in_the_film_eV": -0.07}}, "cell 2": {"search": "4 paths that a learned potential proposed, 174 pulls and 9 bands met 85 sites and 27 converged saddles, in 11,525 force calls, of which the last 5,182 gained little or nothing.", "barrier_eV": {"r²SCAN+rVV10": 4.75, "PBEsol": 4.16, "HSE06": 4.55, "DD-PBE0": 4.57}, "r²SCAN": {"lowest_site": {"film's_bonds_changed": {"broken": {"La–O": 5}, "made": {"La–O": 6}}, "neighbours_Å": "O 2.70, O 2.87, O 2.89, O 2.91, La 3.26, O 3.35, O 3.47, O 3.47, O 3.51, O 3.55", "guest's_Bader_charge_e": 0.83, "cell's_moment_μB": 0, "highest_filled_level": {"over_the_film's_valence_edge_eV": -0.17, "share_on_the_guest": 0.01}, "film's_strain_energy_eV": 1.98, "atoms_within_3.6_Å_of_the_guest_xyz": "O 0.61 -0.48 2.59; O -1.16 -2.45 -0.91; O 2.53 1.04 -0.95; O -0.71 2.81 -0.28; La -1.80 -1.00 -2.52; O 0.80 -1.74 -2.75; O -2.43 -1.69 1.80; O 3.01 -1.57 0.72; La 1.66 3.04 0.30; O -1.52 1.22 -2.93; O 0.48 2.44 2.53"}, "highest_top": {"distance_from_the_lowest_site_Å": 6.1, "film's_bonds_changed_since_then": {"broken": {"Hf–O": 2, "La–O": 15}, "made": {"Hf–O": 4, "La–O": 12}}, "neighbours_Å": "O 2.69, O 2.70, O 2.81, O 2.85, O 2.94, Hf 2.96, O 3.00, La 3.08, O 3.15, O 3.37, O 3.44", "guest's_Bader_charge_e": 0.78, "cell's_moment_μB": 0, "film's_strain_energy_eV": 4.96, "atoms_within_3.6_Å_of_the_guest_xyz": "O 2.55 -0.84 0.12; O 0.56 -0.19 -2.64; O 0.61 -1.11 2.51; O -1.50 1.23 2.10; O -2.42 1.47 -0.78; Hf -1.14 1.28 -2.42; O 0.07 2.72 -1.26; La -1.72 -1.10 2.31; O 2.06 2.06 1.20; Hf 2.55 -0.46 -1.83; O 0.59 -3.29 0.47; O -3.30 -0.69 0.70; Hf 2.19 -2.27 1.50; La 0.63 1.25 3.24"}, "hops": [{"top_eV": 3.74, "neighbours_at_the_top_Å": "O 2.57, O 2.62, O 2.63, O 2.70, O 2.93, O 2.95, La 3.04, O 3.56", "next_site_eV": 2.87, "neighbours_there_Å": "O 2.63, O 2.68, O 2.78, O 2.94, O 2.98, O 3.02, O 3.06, Hf 3.11, O 3.18, La 3.18, O 3.23, La 3.42, O 3.48", "guest_moves_Å": 5.2, "film's_largest_move_Å": 2.5, "lesser_sites_passed": 1}, {"top_eV": 3.81, "neighbours_at_the_top_Å": "O 2.62, O 2.67, O 2.87, O 3.06, La 3.11, O 3.12, O 3.40", "next_site_eV": 2.0, "neighbours_there_Å": "O 2.60, O 2.69, O 2.70, O 2.81, O 2.86, O 2.95, O 2.97, La 3.08, O 3.29, O 3.30, La 3.38", "guest_moves_Å": 3.0, "film's_largest_move_Å": 2.4, "lesser_sites_passed": 1}, {"neighbours_at_the_top_Å": "O 2.69, O 2.70, O 2.81, O 2.85, O 2.94, Hf 2.96, O 3.00, La 3.08, O 3.15, O 3.37, O 3.44", "next_site_eV": 2.98, "neighbours_there_Å": "O 2.56, O 2.67, O 2.70, O 2.77, O 2.78, O 2.97, O 3.04, La 3.06, La 3.08, O 3.20, O 3.27", "guest_moves_Å": 4.3, "film's_largest_move_Å": 2.1, "lesser_sites_passed": 2}, {"top_eV": 3.68, "neighbours_at_the_top_Å": "O 2.56, O 2.67, O 2.67, O 2.83, Hf 2.89, O 2.90, La 2.99, O 3.23, O 3.42, O 3.50", "next_site_eV": 2.22, "neighbours_there_Å": "O 2.73, O 2.74, O 2.75, O 2.79, O 2.85, O 2.86, O 3.02, Hf 3.12, O 3.37, O 3.51", "guest_moves_Å": 2.9, "film's_largest_move_Å": 1.3, "lesser_sites_passed": 2}, {"top_eV": 4.36, "neighbours_at_the_top_Å": "O 2.56, O 2.56, O 2.75, O 2.99, Hf 3.06, O 3.07, O 3.21, O 3.42, Hf 3.78", "next_site_eV": 3.64, "neighbours_there_Å": "O 2.63, O 2.65, O 2.84, O 2.93, O 2.93, Hf 2.94, O 3.26, O 3.27, O 3.38, La 3.57", "guest_moves_Å": 2.6, "film's_largest_move_Å": 2.8}, {"top_eV": 4.61, "neighbours_at_the_top_Å": "O 2.59, O 2.60, O 2.71, O 2.96, La 3.09, O 3.30, O 3.49, O 3.56, O 3.67", "next_site_eV": 2.56, "neighbours_there_Å": "O 2.77, O 2.84, O 2.84, O 2.88, O 2.95, O 3.00, O 3.06, La 3.25, O 3.28, La 3.45, O 3.56", "guest_moves_Å": 3.0, "film's_largest_move_Å": 2.7, "lesser_sites_passed": 1}], "film's_bonds_changed_at_the_end": {"broken": {"La–O": 13}, "made": {"Hf–O": 1, "La–O": 12}}, "lasting_change_in_the_film_eV": 0.41}}}, "run_times": ["further relaxations at one charge, in r²SCAN at the searches' cutoff, in our DFT code, 2 runs (111 atoms): 86 to 98 s each on one H100.", "a stretch of the search for hops, in r²SCAN at the searches' cutoff, in our DFT code, 4 runs (111 atoms): 418 to 998 s each on one H100.", "searches for saddles and their ends with a learned potential, and not DFT, 4 runs (111 atoms): 341 to 669 s each on one shared H100.", "saddles from proposed paths, in r²SCAN at the searches' cutoff, in our DFT code, 2 runs (111 atoms): 138 to 158 s each on one H100.", "single points in r²SCAN, with the search for lower states, in our DFT code, 8 runs (110 to 111 atoms): 187 to 1,062 s each on 8 vCPUs (AMD EPYC 9755).", "single points in r²SCAN, then r²SCAN+rVV10, then PBEsol, with the search for lower states, in our DFT code, 5 runs (111 atoms): 224 to 371 s each on 8 vCPUs (AMD EPYC 9755).", "single points in HSE06, then DD-PBE0, with the search for lower states, in our DFT code, 5 runs (111 atoms): 20 to 21 s each on one H100.", "relaxations of the film with the guest taken out, in r²SCAN at the searches' cutoff, in our DFT code, 2 runs (110 atoms): 769 to 819 s each on 4 vCPUs (AMD EPYC 9755)."]}